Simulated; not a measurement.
{"formula": "CaAl2Ge2O8", "space_group": "P-3", "property": "infrared spectrum", "method": {"name": "r²SCAN, from the harmonic vibrations at Γ and the Born charges", "program": "dft", "known_error": "In our tests of r²SCAN on 200 measured infrared and Raman lines of 41 crystals, half of the frequencies were within 1.6% and nine in ten within 7%, soft ones worst, but no intensity was compared with a measurement."}, "notes": ["By symmetry, the optical modes are 6Ag + 6Eg, seen in Raman spectra alone; and 6Au + 6Eu, seen in infrared spectra alone.", "Only a few kinds of bond are examined in naming a mode's motion, so it may also stretch others.", "The lines are at their harmonic, transverse frequencies. Stability away from Γ wasn't calculated. Intensities are areas, averaged over directions and for a mole of the formula as it's written. A relative one has the largest as 100, and is null where symmetry forbids the line. Brackets give the direction of the field that is absorbed. Only the main shares of the kinetic energy are given.", "The remaining notes are on the crystal's structure and ground state.", "The gap in r²SCAN is typically 20 to 30% too narrow, by our tests."], "values": {"infrared_active_lines": 12, "strongest_line_cm-1": 766, "its_intensity_km_per_mol": 2619, "total_intensity_km_per_mol": 7901, "highest_polar_longitudinal_frequency_cm-1": 1152, "lines": [{"frequency_cm-1": 98, "symmetry": "Eg", "relative_intensity": null, "raman_active": true, "kinetic_energy": "Ge 48%, O 37%"}, {"frequency_cm-1": 133, "symmetry": "Eu (⊥ c)", "relative_intensity": 6, "raman_active": false, "kinetic_energy": "O 98%"}, {"frequency_cm-1": 174, "symmetry": "Ag", "relative_intensity": null, "raman_active": true, "kinetic_energy": "Ge 66%, Al 18%, O 15%"}, {"frequency_cm-1": 191, "symmetry": "Eu (⊥ c)", "relative_intensity": 16, "raman_active": false, "kinetic_energy": "Ca 83%"}, {"frequency_cm-1": 198, "symmetry": "Eg", "relative_intensity": null, "raman_active": true, "kinetic_energy": "O 87%"}, {"frequency_cm-1": 230, "symmetry": "Au (∥ c)", "relative_intensity": 11, "raman_active": false, "kinetic_energy": "Ca 73%, O 25%"}, {"frequency_cm-1": 284, "symmetry": "Au (∥ c)", "relative_intensity": 1, "raman_active": false, "kinetic_energy": "O 70%, Ca 15%"}, {"frequency_cm-1": 295, "symmetry": "Eu (⊥ c)", "relative_intensity": 13, "raman_active": false, "kinetic_energy": "O 79%, Ge 15%"}, {"frequency_cm-1": 303, "symmetry": "Ag", "relative_intensity": null, "raman_active": true, "kinetic_energy": "O 94%"}, {"frequency_cm-1": 330, "symmetry": "Eg", "relative_intensity": null, "raman_active": true, "kinetic_energy": "O 88%"}, {"frequency_cm-1": 389, "symmetry": "Eu (⊥ c)", "relative_intensity": 10, "raman_active": false, "kinetic_energy": "O 38%, Al 38%, Ge 23%"}, {"frequency_cm-1": 402, "symmetry": "Eg", "relative_intensity": null, "raman_active": true, "kinetic_energy": "O 49%, Al 33%, Ge 18%"}, {"frequency_cm-1": 415, "symmetry": "Ag", "relative_intensity": null, "raman_active": true, "kinetic_energy": "O 59%, Al 30%"}, {"frequency_cm-1": 445, "symmetry": "Au (∥ c)", "relative_intensity": 4, "raman_active": false, "kinetic_energy": "Ge 38%, Al 35%, O 27%"}, {"frequency_cm-1": 561, "symmetry": "Au (∥ c)", "relative_intensity": 38, "raman_active": false, "kinetic_energy": "O 64%, Al 35%"}, {"frequency_cm-1": 618, "symmetry": "Eu (⊥ c)", "relative_intensity": 51, "raman_active": false, "kinetic_energy": "O 58%, Al 31%"}, {"frequency_cm-1": 626, "symmetry": "Eg", "relative_intensity": null, "raman_active": true, "kinetic_energy": "O 57%, Al 31%"}, {"frequency_cm-1": 700, "symmetry": "Ag", "relative_intensity": null, "raman_active": true, "kinetic_energy": "O 49%, Al 35%, Ge 16%"}, {"frequency_cm-1": 765, "symmetry": "Eg", "relative_intensity": null, "raman_active": true, "kinetic_energy": "O 81%", "motion": "stretches Ge–O and Al–O"}, {"frequency_cm-1": 766, "symmetry": "Eu (⊥ c)", "relative_intensity": 100, "raman_active": false, "kinetic_energy": "O 81%", "motion": "stretches Ge–O and Al–O"}, {"frequency_cm-1": 805, "symmetry": "Ag", "relative_intensity": null, "raman_active": true, "kinetic_energy": "O 94%", "motion": "stretches Ge–O and Al–O"}, {"frequency_cm-1": 827, "symmetry": "Au (∥ c)", "relative_intensity": 0, "raman_active": false, "kinetic_energy": "O 93%", "motion": "stretches Ge–O and Al–O"}, {"frequency_cm-1": 1025, "symmetry": "Ag", "relative_intensity": null, "raman_active": true, "kinetic_energy": "O 88%", "motion": "stretches Ge–O and Al–O"}, {"frequency_cm-1": 1080, "symmetry": "Au (∥ c)", "relative_intensity": 50, "raman_active": false, "kinetic_energy": "O 86%", "motion": "stretches Al–O and Ge–O"}]}, "structure": {"cell": {"a": 5.232, "c": 7.496}, "sites": [["Ca", "1a", 0, 0, 0], ["Al", "2d", "1/3", "2/3", 0.2737], ["Ge", "2d", "1/3", "2/3", 0.727], ["O", "2d", "1/3", "2/3", 0.5005], ["O", "6g", 0.0009, 0.3747, 0.8121]], "relaxed_in": "r²SCAN", "starting_structure": "a calculated one, made by putting other elements into a structure from the Materials Project or the Crystallography Open Database and relaxing it with the learned potential PET-OMat"}, "ground_state": {"method": "r²SCAN", "program": "dft", "energy_above_hull_meV_per_atom": 42, "magnetic_order": "none"}, "notes_on_the_results": {"notes": ["The Born charges, as means over directions and each element's atoms, are 2.51 for Ca, 2.68 for Al, 3.15 for Ge and −1.77 for O. A line's dipole needn't follow from the mean Born charges, since their principal values run from −2.80 to −1.17 for O."]}, "run_times": {"this_property": ["r²SCAN DFPT Γ-point phonons, permittivity and Born charges with their ground state (13 atoms, 48 k-points, further k-points of its own for the field's response): 30 s on 4 vCPUs (AMD EPYC 9R45)."]}}